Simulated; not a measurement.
{"formula": "SrSiO3", "space_group": "P-1", "property": "point defect", "of": {"defect": "interstitial O"}, "method": {"name": "HSE06 supercell at one k-point, with the atoms held where r²SCAN left them after a search in PBEsol, and corrected for its size", "program": "VASP 6.6.1, with our DFT code for the band gap and the permittivities, and pydefect 0.10.1 for the correction", "known_error": "This sort of defect wasn't checked systematically, but donors' levels deeper than 0.1 eV were 0.3 eV from measured ones on average, and anion vacancies' 0.5 eV."}, "notes": ["Charges from +2 to −2 were calculated, in a supercell of 90 atoms whose images lie 11.0 Å apart. There, at one mean-value k-point, away from Γ, VASP relaxed 17 defect structures with PBEsol, and then, with r²SCAN, the best at each charge that the defect held. A relaxation stops, often at its first step in the second functional, once it is predicted to gain under 4 meV more in the first or 8 meV in the second, and that gain is counted. One that runs out of steps may have up to 50 meV left. The size correction (after Kumagai and Oba) uses a static permittivity of 7.7 to 8.3 by axis.", "Each charge's spin was chosen at a k-point that splits degenerate levels, and in PBEsol unless another came close there, so a higher one may be the true one. Only its likeliest places were calculated, so a lower one may have been missed. Only the nearest neighbours are listed, so longer bonds may be left out.", "The remaining notes are on the crystal's structure and ground state.", "A real form can lie above another if it is made at high pressure or temperature. DFT can also misrank two forms, as r²SCAN puts rutile above anatase, and hcp Co above bcc.", "The gap in r²SCAN is typically 20 to 30% too narrow, by our tests."], "caution": "Some of these results are doubtful; see the notes after them.", "values": {"host_band_gap_eV": 6.19, "stable_charges": [1, 0, -1, -2], "transition_levels": [{"charges": "+1/0", "above_valence_band_eV": 0.7, "below_conduction_band_eV": 5.49}, {"charges": "0/-1", "above_valence_band_eV": 2.95, "below_conduction_band_eV": 3.24}, {"charges": "-1/-2", "above_valence_band_eV": 3.1, "below_conduction_band_eV": 3.09}]}, "structure": {"cell": {"a": 6.944, "b": 6.957, "c": 9.705, "alpha": 69.54, "beta": 83.24, "gamma": 75.49}, "sites": [["Sr", "2i", 0.0789, 0.4124, 0.3373], ["Sr", "2i", 0.2402, 0.251, 0.9976], ["Sr", "2i", 0.4127, 0.7704, 0.349], ["Si", "2i", 0.0445, 0.0179, 0.7044], ["Si", "2i", 0.2691, 0.7698, 0.9786], ["Si", "2i", 0.3849, 0.6636, 0.7071], ["O", "2i", 0.0318, 0.7413, 0.3943], ["O", "2i", 0.1335, 0.6034, 0.0554], ["O", "2i", 0.1363, 0.1009, 0.2611], ["O", "2i", 0.1373, 0.9937, 0.862], ["O", "2i", 0.2342, 0.8939, 0.622], ["O", "2i", 0.2731, 0.4756, 0.7377], ["O", "2i", 0.3822, 0.8371, 0.0824], ["O", "2i", 0.4254, 0.3718, 0.4004], ["O", "2i", 0.4403, 0.6866, 0.8612]], "relaxed_in": "r²SCAN", "starting_structure": "a calculated one from the Materials Project"}, "ground_state": {"method": "r²SCAN", "program": "our DFT code", "energy_above_hull_meV_per_atom": 16, "magnetic_order": "none"}, "notes_on_the_results": {"notes": ["VASP then ran HSE06 on four of the defect's structures and on the perfect cell, with the atoms held. Those are the states that were stable in r²SCAN or might become so, and the hybrid hasn't tested any other charge. The valence-band top is the perfect cell's highest level, moved by r²SCAN's step from its k-point to the true top, and the gap of 6.2 eV is HSE06's by our DFT code.", "As the Fermi level rises through the gap, the defect's charge goes from +1 to 0, then −1, then −2. (+1/0) lies 0.70 eV above the valence-band top and 5.49 eV below the conduction-band bottom. (0/−1) lies 2.95 eV above the valence-band top and 3.24 eV below the conduction-band bottom. (−1/−2) lies 3.10 eV above the valence-band top and 3.09 eV below the conduction-band bottom.", "Counting from the valence-band top, the study from r²SCAN's energies, in the same gap, has (+1/0) at 0.80 eV; (0/−1) at 2.71 eV; (−1/−2) at 3.16 eV.", "At a charge of −2, it has 1 Si at 1.72 Å and 2 Sr at 2.39 to 2.59 Å. At a charge of −1, with one unpaired electron and 71% of the atoms' spin on one O, it has 1 Si at 1.76 Å and 1 Sr at 2.60 Å. At a charge of 0, it has 1 O at 1.50 Å. At a charge of +1, with one unpaired electron and 89% of the atoms' spin on two O, it has 1 O at 1.36 Å.", "At a charge of +1, HSE06 leaves a force of 1.4 eV/Å, net of any in the perfect cell, on an atom, so that state might gain up to some tenths of an eV by relaxing.", "The charge −1 is stable by only 0.07 eV, which is within this method's error, so it may not be stable at all. In the study in r²SCAN, the last hole at a charge of +1 is bound hardly more deeply, if at all, than one that traps itself in the perfect crystal, which gains 0.95 eV with its self-interaction avoided. So it may belong or pass to the host, and that charge may not be stable. HSE06 often makes so wide a gap too narrow, by a few tenths of an eV or, in the widest, by over 2 eV, so levels may lie further from one edge or both than is given, and one just inside the true gap may be missed.", "The remaining notes are on the crystal's structure and ground state.", "The crystal lies 16 meV per atom above another structure of this formula, a measured one (COD 2006166) in space group C2/c."]}, "run_times": {"this_property": ["Our DFT code, r²SCAN single point (30 atoms, 24 k-points): 8 s on 16 vCPUs (AMD EPYC).", "Our DFT code, HSE06 single point with band energies (30 atoms, 18 k-points, bands at 3 k-points): 2.3 min on 16 vCPUs (AMD EPYC).", "Our DFT code, r²SCAN single point with band energies (30 atoms, 60 k-points, bands at 4 k-points): 12 s on 16 vCPUs (AMD EPYC).", "Our DFT code, r²SCAN DFPT Γ-point phonons, permittivity and Born charges with their ground state (30 atoms, 24 k-points, further k-points of its own for the field's response): 94 s on 16 vCPUs (AMD EPYC).", "pydefect, finite-size charge corrections, 19 runs: 2 to 3 s each on 4 vCPUs, summing to 46 s.", "Its runs, timed or not, include those on the perfect crystal, and the semilocal search for the defect's structures."]}}